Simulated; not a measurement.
{"formula": "SrAl2O(BO3)2", "space_group": "R-3c", "property": "lattice thermal conductivity", "of": {"temperature_K": 300}, "method": {"name": "the phonons' Boltzmann equation with three-phonon, four-phonon and isotope scattering, and wave-like tunnelling between branches, on forces from r²SCAN", "program": "The DFT code, and phono3py 4.13, with our own scripts for the force constants, the four-phonon rates and the isotopes' scattering", "known_error": "In our test of r²SCAN near 300 K on 44 crystals that are bonded in three dimensions, it lay typically 13% above single crystals' measured values and 50% above polycrystals', and one in ten was off by a factor of 2. Our first tests had four-phonon rates from the quartic constants alone. With this record's method, on r²SCAN's or r²SCAN+rVV10's forces from the DFT code, 68 crystals' conductivities near 300 K lay a median of 12% above their measured values, and missed them by a factor of 1.3 on average. Most of those have no molecular ion."}, "notes": ["The conductivity is a mean over directions, for the perfect lattice as it is at 0 K, whether or not that survives to this temperature.", "The force constants were fitted to the forces in 58 randomly displaced supercells, with Born charges found by perturbation theory with r²SCAN.", "The strongest bonds set the cubic forces' share, which says little of a loosely held atom.", "The carriers' medians are weighted by the heat that each mode carries, and that of the free path needn't be the product of the other two. These medians follow whichever modes still carry the heat, so more scattering can raise them.", "Branches are counted from the lowest at each wavevector.", "The phonons' mesh has 243 wavevectors, and a listed mode's share of the heat is that of all its equivalent wavevectors together. The modes nearest Γ also stand for the longer waves that the mesh misses, so their shares, and those of the lowest frequencies, depend on the mesh.", "Tunnelling between branches is in the conductivity, and is left out of the shares of the heat and of the medians.", "The grains' walls are taken to scatter every phonon. The values by axis within one grain have the bulk crystal's tunnelling.", "An element's sites are numbered in the order in which the structure lists them.", "Wavevectors q are in the reciprocal axes of the conventional cell.", "The remaining notes are on the crystal's structure and ground state.", "The gap in r²SCAN is typically 20 to 30% too narrow, by our tests."], "caution": "Some of these results are doubtful; see the notes after them.", "structure": {"cell": {"a": 4.915, "c": 47.997}, "sites": [["Sr", "6b", 0, 0, 0], ["Al", "12c", 0, 0, 0.215], ["B", "12c", 0, 0, 0.1327], ["O", "6a", 0, 0, 0.25], ["O", "36f", 0.0293, 0.4229, 0.0327]], "relaxed_in": "r²SCAN", "starting_structure": "a measured one from the Crystallography Open Database"}, "values": {"conductivity_W_per_m_K": 3.2, "conductivity_by_axis_W_per_m_K": {"a": 3.4, "b": 3.4, "c": 2.7}, "isotopically_pure_conductivity_W_per_m_K": 3.2, "conductivity_in_100_nm_grains_W_per_m_K": 2.9, "conductivity_by_axis_within_one_100_nm_grain_W_per_m_K": {"a": 3.1, "b": 3.1, "c": 2.5}, "frequency_below_which_heat_is_carried_in_100_nm_grains_cm-1": {"50%": 90, "90%": 304}, "percent_of_heat_by_the_lowest_three_branches_in_100_nm_grains": 27, "lattice_thermal_diffusivity_mm2_per_s": 1.7, "isochoric_heat_capacity_MJ_per_m3_K": 1.84, "heat_carriers": {"median_free_path_nm": 5.2, "median_speed_km_per_s": 2.8, "median_lifetime_ps": 2.0, "percent_of_heat_capacity_that_carries_half_the_heat": 5.3}, "frequency_below_which_heat_is_carried_cm-1": {"50%": 83, "90%": 292}, "percent_of_heat_by_frequency_cm-1": {"0 to 50": 21, "50 to 100": 40, "100 to 150": 13, "150 to 200": 8, "200 to 250": 5, "250 to 300": 4, "300 to 350": 3, "350 to 400": 1, "400 to 450": 0, "over 450": 5}, "percent_of_heat_by_branch": {"1": 15, "2": 10, "3": 7, "4": 6, "5": 6, "6": 6, "7 to 72": 51}, "modes_that_carry_the_most_heat": [{"branch": 1, "at": "q = (1/9, 0, 0)", "equivalent_wavevectors": 6, "frequency_cm-1": 22, "speed_km_per_s": 2.8, "lifetime_ps": 28, "percent_of_heat": 4.8}, {"branch": 7, "at": "q = (1/9, 0, 0)", "equivalent_wavevectors": 6, "frequency_cm-1": 73, "speed_km_per_s": 7.4, "lifetime_ps": 3.6, "percent_of_heat": 4.4}, {"branch": 2, "at": "q = (0, 1/9, 1)", "equivalent_wavevectors": 6, "frequency_cm-1": 39, "speed_km_per_s": 3.6, "lifetime_ps": 12, "percent_of_heat": 2.8}, {"branch": 8, "at": "q = (1/9, 0, 1)", "equivalent_wavevectors": 6, "frequency_cm-1": 75, "speed_km_per_s": 6.4, "lifetime_ps": 2.6, "percent_of_heat": 2.0}, {"branch": 2, "at": "q = (1/9, 0, 0)", "equivalent_wavevectors": 6, "frequency_cm-1": 38, "speed_km_per_s": 3.4, "lifetime_ps": 7.2, "percent_of_heat": 1.9}, {"branch": 9, "at": "q = (0, 1/9, 1)", "equivalent_wavevectors": 6, "frequency_cm-1": 83, "speed_km_per_s": 6.2, "lifetime_ps": 2.5, "percent_of_heat": 1.9}, {"branch": 3, "at": "q = (1/9, 0, 1)", "equivalent_wavevectors": 6, "frequency_cm-1": 45, "speed_km_per_s": 3.5, "lifetime_ps": 7.0, "percent_of_heat": 1.6}, {"branch": 5, "at": "q = (0, 0, 1)", "equivalent_wavevectors": 2, "frequency_cm-1": 50, "speed_km_per_s": 7.1, "lifetime_ps": 4.3, "percent_of_heat": 1.4}], "heat_capacity_weighted_anharmonic_linewidth_percent_of_frequency": 2.8, "cubic_forces_at_classical_thermal_displacements_percent_of_harmonic": 14, "four_phonon_percent_of_heat_carrying_phonons_scattering": 12, "tunnelling_percent_of_conductivity": 17}, "ground_state": {"method": "r²SCAN", "program": "dft", "energy_above_hull_meV_per_atom": 22, "magnetic_order": "none"}, "notes_on_the_results": {"notes": ["The isotopes' scattering is by Tamura's formula, with each atom's density of modes from our own sum over 13,888 wavevectors, in place of phono3py's widths.", "The four-phonon rates are our own sum of the golden rule. Beside the quartic constants, their amplitude has the cubic ones in second order, which cancel much of the quartic term where stiff bonds swing.", "Resonances, which the three-phonon rates already count, are subtracted from the four-phonon ones, and a rate that then falls below zero is set to zero.", "The conductivity along c may not be converged, since the mesh of phonons has no more wavevectors along c than the coarser one that checks it.", "The conductivity would be 12% higher without four-phonon scattering, and 2% lower in the relaxation-time approximation.", "Our own correction for the longest sound waves, which phono3py's mesh samples poorly, gives 8% of the conductivity.", "Tunnelling isn't calculated again for the mean values without four-phonon scattering, with one isotope of each element and in grains, but is held at 0.53 W/(m K).", "By the fitted force constants, the lowest optical mode at Γ is 20 cm⁻¹, moving the atoms mostly perpendicular to c, with 46% of its kinetic energy on O (46% on O2), 32% on Sr and 14% on Al; and the lowest mode of the waves that double the cell, at q = (0, 0, 3/2), is 17 cm⁻¹, moving the atoms mostly perpendicular to c, with 43% of its kinetic energy on O (42% on O2), 32% on Sr and 16% on Al. Under 40 cm⁻¹ the fit can be off by tens of cm⁻¹, and can hide a weak instability.", "In its harmonic spectrum, by frozen waves, a mode at Γ or on the zone's boundary is too soft, beside the calculation's noise, to be sure of its frequency or that it's real."]}, "run_times": {"this_property": ["Drawing of randomly displaced supercells: 2 s on 4 vCPUs (Intel Xeon).", "r²SCAN single point, 56 runs: from 8 s (72 atoms, 4 k-points) to 23 s (96 atoms, 6 k-points) on 16 vCPUs (AMD EPYC), summing to 12 min.", "r²SCAN single point, 6 runs (72 atoms, 3 k-points): 16 to 18 s each on 4 vCPUs (AMD EPYC), summing to 1.7 min.", "r²SCAN DFPT permittivity and Born charges with their ground state (24 atoms, 49 k-points, further k-points of its own for the field's response): 19 s on 16 vCPUs (AMD EPYC).", "phono3py and our own script, phonon Boltzmann transport with three-phonon scattering and randomly sampled four-phonon processes, after a fit of force constants to given forces (24 atoms, 243 three-phonon q-points): 14 min on 16 vCPUs (AMD EPYC).", "Together these used 7.0 vCPU-hours."]}}